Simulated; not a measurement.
{"formula": "Ag2AlF5", "space_group": "Cmcm", "property": "orbital make-up of the electronic states", "method": {"name": "r²SCAN, with Löwdin's projections of the states", "program": "our DFT code", "known_error": "In our tests on 61 crystals, our DFT code and VASP agreed within 0.05 eV on a centre and 1 point on a share nine times in ten, but another choice of orbitals often changes a share by 10 to 60% of itself, and typically moves a centre by 0.1 eV, or by 0.3 for an early metal's d and 0.7 for a metal's p."}, "notes": ["Our DFT code projects the states on free atoms' orbitals, made orthogonal by Löwdin's method, and our own script averages over energy, so counts and shares are approximate.", "A shell's centre is the mean energy of the middle 80% of its filled states, over all its element's atoms, and its marks are the means around their 10% and 90% points. Its count includes its share of the bonds, so a formally empty shell has one too.", "What a shell has below the lowest energy that is counted, as in the 2s bands of N, O and F, is left out, so its count can be short.", "Energies are from the valence-band top, and states are counted down to −12 eV. A shell may have gaps between its marks, so its centre is a mean and needn't be a level. Weight in a distant band can pull a mark far out, and the centre too.", "The shares of the highest filled and the lowest empty state are means over any states that are degenerate with them. Those within 0.3 eV can differ, since a flatter band nearby can outweigh that state.", "The remaining notes are on the crystal's structure and ground state.", "r²SCAN puts Cu's and Ag's filled d levels too high, so such a compound's gap is typically 1 to 2 eV too narrow, and can close."], "caution": "Some of these results are doubtful; see the notes after them.", "structure": {"cell": {"a": 9.39, "b": 6.081, "c": 7.187}, "sites": [["Ag", "8g", 0.1494, 0.5308, 0.25], ["Al", "4a", 0, 0, 0], ["F", "4c", 0, 0.9416, 0.25], ["F", "8e", 0.1915, 0, 0], ["F", "8f", 0, 0.2896, 0.0396]], "relaxed_in": "r²SCAN", "starting_structure": "a calculated one, made by putting other elements into a structure from the Materials Project or the Crystallography Open Database and relaxing it with the learned potential PET-OMat"}, "values": {"filled_shells": {"Ag 4d": {"electrons_per_atom": 9.9, "centre_eV": -0.87, "lower_mark_eV": -2.6, "upper_mark_eV": -0.3}, "Al 3p": {"electrons_per_atom": 0.5, "centre_eV": -5.27, "lower_mark_eV": -6.9, "upper_mark_eV": -3.2}, "F 2p": {"electrons_per_atom": 5.7, "centre_eV": -3.95, "lower_mark_eV": -5.9, "upper_mark_eV": -2.1}}, "shares_within_0.3_eV_of_the_valence_band_top_percent": {"Ag 4d": 82, "F 2p": 17, "the rest": 1}, "shares_within_0.3_eV_of_the_conduction_band_bottom_percent": {"F 2p": 5, "Ag 4d": 3, "Al 3p": 1, "the rest": 91}, "shares_of_the_highest_filled_state_percent": {"Ag 4d": 82, "F 2p": 17}, "shares_of_the_lowest_empty_state_percent": {"Ag 4d": 3, "F 2p": 3, "the rest": 94}}, "ground_state": {"method": "r²SCAN", "program": "our DFT code", "energy_above_hull_meV_per_atom": 33, "magnetic_order": "none"}, "notes_on_the_results": {"notes": ["The rest of the states lies in shells that aren't named, such as most elements' outer s, or in no orbital, as between the atoms. At the conduction-band bottom it is so large that the named shells are a poor description. Most metals' empty p shells aren't projected on, so their neighbours' counts and shares take in part of that weight.", "The remaining notes are on the crystal's structure and ground state.", "The crystal's relaxation moved far from the starting structure.", "The crystal lies 33 meV per atom above another structure of this formula, one from Alexandria in space group Immm."]}, "run_times": {"this_property": ["Our DFT code, r²SCAN single point with density of states (16 atoms, 100 k-points, 968-point k-mesh for the density of states): 15 s on 16 vCPUs (AMD EPYC)."]}}